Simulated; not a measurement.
{"formula": "K2UNp2Se6", "space_group": "C2/m", "property": "refractive index and optical absorption", "method": {"name": "r²SCAN+rVV10 by independent particles, moved to HSE06's gap, without excitons, local fields, phonons or spin–orbit coupling", "program": "dft", "known_error": "We have no test on magnets, and in our tests on 54 other crystals with direct gaps over 1.2 eV, it missed the refractive index measured below the gap by 3% on average."}, "notes": ["Spin–orbit coupling, which is left out, splits a partly filled f shell, and may change the gap and this spectrum markedly.", "The onsets share the error of HSE06's gap. We have no test on such magnets, and in our tests on four magnetic dioxides of actinides HSE06 missed the measured gap by 0.3 eV on average.", "The remaining notes are on the crystal's structure and ground state.", "A partly filled 5f shell has several states in r²SCAN, and a calculation can end in one that is up to 0.1 eV per atom above the lowest, with another gap and another ranking of the magnetic orders.", "The ground state's moments on uranium and neptunium are the spins alone, without the orbital moments that spin–orbit coupling brings. The real moments on uranium and neptunium, and their order, may be quite different, or they may vanish.", "r²SCAN puts the filled 5f levels of uranium and neptunium too high and the empty ones too low, so the real gap may be much wider than r²SCAN's.", "r²SCAN+rVV10 can choose the wrong magnetic order, or give one to a crystal that really has none."], "caution": "The crystal's structure or ground state is in some doubt; see the notes after the results.", "values": {"refractive_index_at_long_wavelengths": 2.4, "electronic_permittivity": 5.78, "refractive_index_at_589_nm": 2.36, "refractive_index_at_589_nm_by_polarisation": {"at 28° from a": 3.16, "perpendicular to the ab plane": 2.18, "at 28° from b": 2.64}, "birefringence_at_long_wavelengths": 0.59, "birefringence_at_589_nm": 0.979, "abbe_number": null, "onset_of_direct_absorption_at_1_per_μm_eV": 1.99, "onset_above_band_gap_eV": 0.24, "onset_of_direct_absorption_at_10_per_μm_eV": 2.0, "direct_absorption_at_589_nm_per_μm": 40, "efficiency_of_an_ideal_solar_cell_0.5_μm_thick_by_direct_absorption_percent": 19.1}, "structure": {"cell": {"a": 7.375, "b": 12.7, "c": 7.994, "beta": 107.93}, "sites": [["K", "4g", 0, 0.1688, 0], ["U", "2c", 0, 0, 0.5], ["Np", "4h", 0, 0.3337, 0.5], ["Se", "4i", 0.2547, 0, 0.2943], ["Se", "8j", 0.2328, 0.163, 0.7064]], "relaxed_in": "r²SCAN+rVV10", "starting_structure": "a calculated one from the Alexandria database"}, "ground_state": {"method": "r²SCAN+rVV10", "program": "dft", "energy_above_hull_meV_per_atom": 11, "magnetic_order": "antiferromagnetic"}, "notes_on_the_results": {"notes": ["Every transition is moved up by 1.33 eV, which makes the least direct gap 1.99 eV, as in HSE06. The band gap in HSE06 is 1.75 eV, and without phonons nothing is absorbed between the two.", "The transition across r²SCAN+rVV10's least direct gap is weak: its Kane energy 2|p|²/m is 0.08 eV, as a mean over polarisations. The first transition at that point whose mean Kane energy is 1 eV or more lies 2.63 eV higher. But absorption is strong just above that gap, so the transition across the least direct gap doesn't describe the edge.", "Some polarisation reaches 1 per μm at 1.99 eV, and at 2.60 eV all of them do, a spread of 0.61 eV. The first polarisation lies at 29° from a and the last nearly perpendicular to the ab plane, 88° apart.", "Up to 9 eV, the mean ε₂, smoothed by 0.1 eV, has 5 peaks, of which the lowest in energy and the most prominent are 6.5 at 2.1 eV, 3.3 at 3.3 eV, 5.2 at 4.9 eV and 5.4 at 5.7 eV.", "Light of 589 nm lies above the direct gap, so the index there is the real part of a complex one, which we haven't tested and which can change fast with the wavelength. The mean index doesn't rise from 656 nm to 486, where it is 3.06 and 2.32, so it has no Abbe number.", "Sunlight (AM1.5G) offers 21.2 mA/cm² above the band gap of 1.75 eV, of which a film 500 nm thick on a mirror, with no reflection at its front, absorbs 14.4 by direct transitions. With only the radiative loss of a perfect absorber with that gap, a film's efficiency would be 19.1%. That is as uncertain as the absorption near the edge.", "The shift exceeds the gap that it corrects, so the strength of the absorption near the edge is uncertain. Where that absorption is strong, the index is uncertain too, even at long wavelengths. In a magnet one shift for all transitions is crude, and those within an ion's own shell, which colour many such crystals, are missing. Its magnetic order, with its orbitals, has less symmetry than the given structure, and so adds to any difference between polarisations. Domains, or warmth, would average that part out. With uranium and Np, spin–orbit coupling could lower the edge by anything from almost nothing to about 1.2 eV, and no value from this spectrum is corrected for that. If p, d or f levels of uranium and Np form a band edge, spin–orbit coupling mixes them, which can brighten a weak or forbidden transition, though not one that parity forbids, and can shrink the spread between polarisations. r²SCAN+rVV10 misplaces the f levels of uranium and Np, so the transitions from or to them are unreliable.", "The remaining notes are on the crystal's structure and ground state.", "In its magnetic order, a distortion strains the crystal by up to 0.4%, which is averaged out in the structure that is given.", "The ground state's band edges weren't searched for again with spin–orbit coupling, so its gap with that may be too wide."]}, "run_times": {"this_property": ["HSE06 single point with band energies, with its SCF unconverged, 2 runs (22 atoms, 12 k-points, bands at 8 k-points, spin-polarised): 3.8 to 7.6 min each on 32 vCPUs.", "PBEsol+U single point, with its SCF unconverged (22 atoms, 4 k-points, spin-polarised): 4.0 min on 16 vCPUs (Intel Xeon).", "PBEsol+U single point, 2 runs (22 atoms, 4 k-points, spin-polarised): 26 s to 17 min each on 4 vCPUs.", "PBEsol+U search for the lowest filling of the orbitals (22 atoms, 4 k-points, spin-polarised, light settings): 6.0 min on 4 vCPUs (AMD EPYC).", "HSE06 single point with band energies (22 atoms, 12 k-points, bands at 8 k-points, spin-polarised): 78 min on 32 vCPUs (AMD EPYC).", "r²SCAN+rVV10 single point with independent-particle optics, with its SCF unconverged, 4 runs (22 atoms, 75 k-points, spin-polarised): from 7.8 min (1 k-point for the optics, 108 empty bands) to 23 min (195 empty bands) on 16 vCPUs, summing to 51 min.", "r²SCAN+rVV10 single point with independent-particle optics, 2 runs (22 atoms, 75 k-points, spin-polarised): 30 min (1 k-point for the optics, 108 empty bands) and 88 min (195 empty bands, k·p interpolation between the k-points) on 32 vCPUs (Intel Xeon).", "Together these used 127 vCPU-hours."]}}